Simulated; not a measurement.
{"formula": "TlSe", "space_group": "I4/mcm", "property": "relaxed structure and ground state", "method": {"name": "PBE", "program": "dft", "in_general": "The crystal is relaxed with density functional theory in a plane-wave PAW code, using PBE, a GGA functional, with spin. DFT starts from a learned potential's guess (PET-MAD or PET-OMat) where that lies near the starting structure, and from the starting structure too where the guess goes far. A few collinear magnetic orders are tried wherever a moment survives, and the relaxation keeps the starting symmetry unless such an order lowers it. All this is at 0 K, for perfectly ordered crystals, without zero-point energy, spin–orbit coupling, a Hubbard U or long-range dispersion forces.", "caveats": ["Spin–orbit coupling, which is left out, may narrow or close this gap. In our tests on 202 insulators with thallium, pooled over methods from PBE and r²SCAN to hybrids and G₀W₀, it took 0.15 eV off the gap in the median, and up to 1.0."]}, "values": {"volume_Å3_per_atom": 30.45, "density_g_per_cm3": 7.73, "formation_energy_eV_per_atom": -0.273, "band_gap_eV": 0.21, "least_direct_gap_eV": 0.72, "magnetic_order": "none"}, "structure": {"cell": {"a": 8.254, "c": 7.151}, "sites": [["Tl", "4a", 0, 0, 0.25], ["Tl", "4b", 0, 0.5, 0.25], ["Se", "8h", 0.1768, 0.6768, 0]], "relaxed_in": "PBE", "starting_structure": "a measured one from the Crystallography Open Database", "before_relaxation": {"space_group": "I4/mcm", "cell": {"a": 8.02, "c": 6.971}, "sites": [["Tl", "4a", 0, 0, 0.25], ["Tl", "4b", 0, 0.5, 0.25], ["Se", "8h", 0.1784, 0.6784, 0]]}}, "measured": ["Measured at an unlisted temperature: a = 8.020 Å and c = 6.971 Å (Bradtmöller et al., Zeitschrift für anorganische und allgemeine Chemie 620, 1073, 1994; COD 1523293). The relaxed volume is 8.7% larger. In the measured cell, the relaxed fractional coordinates put every atom within 0.02 Å of its measured place."], "notes_on_the_results": {"notes": ["Relaxed TlSe: space group I4/mcm, 8 atoms in the primitive cell, 30.45 Å³ per atom, 7.73 g/cm³", "Neighbours: Tl1 has 8 Se at 3.53 Å and 2 Tl at 3.58 Å. Tl2 has 4 Se at 2.73 Å [TlSe₄ tetrahedron, angles 98 to 115°]. Se has 6 Tl (2 at 2.73 and 4 at 3.53 Å, the nearest two 82° apart).", "Formation energy: −0.273 eV per atom, from hcp Tl (space group P6_3/mmc) and trigonal Se (space group P3_121).", "Magnetism: no moments survive from a start with parallel spins.", "Band gap (PBE): 0.21 eV, indirect, from the zone-boundary point k = (1, 0, 0) to a point near k = (0.5, 0.5, 0.26). The least direct gap is 0.72 eV, at a point near k = (0, 0, 0.86). Spin–orbit coupling, which is left out, may narrow or close this gap. In our tests on 202 insulators with thallium, pooled over methods from PBE and r²SCAN to hybrids and G₀W₀, it took 0.15 eV off the gap in the median, and up to 1.0. Here k is in the reciprocal axes of the conventional cell."]}, "run_times": {"this_calculation": ["PBE single point, 3 runs (8 atoms, 45 k-points): from 4 s (light settings) to 8 s (spin-polarised) on 4 vCPUs (Intel Xeon), summing to 19 s.", "PBE relaxation, 2 runs (8 atoms): 29 s (72 k-points, 8 steps) and 34 s (192 k-points, 4 steps) on 4 vCPUs (Intel Xeon).", "PBE single point with band energies, 4 runs (8 atoms, 5×5×5 k-mesh): from 7 s (bands at 20 k-points) to 23 s (bands at 60 k-points) on 4 vCPUs (Intel Xeon), summing to 49 s.", "Together these used 8.7 vCPU-minutes."]}}